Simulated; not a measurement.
{"formula": "NiSb2O4", "space_group": "P4_2/mbc", "property": "a calculation that gave no result", "of": {"calculation": "a search for hops corrected in HSE06", "settings": {"ion": "Ni", "by": "vacancy", "directions": 1}}, "method": {"name": "a search for hops corrected in HSE06, for the crystal as relaxed in r²SCAN+U (U = 2.4 eV on Ni)", "program": "dft"}, "notes": ["The remaining notes are on the crystal's structure and ground state.", "In our tests on oxides of divalent Mn or Ni, the gap in r²SCAN with a U was mostly too narrow, by up to 1.8 eV.", "r²SCAN+U can choose the wrong magnetic order, or give one to a crystal that really has none."], "structure": {"cell": {"a": 8.436, "c": 5.948}, "sites": [["Ni", "4d", 0, 0.5, 0.25], ["Sb", "8h", 0.1645, 0.1725, 0], ["O", "8g", 0.1767, 0.6767, 0.25], ["O", "8h", 0.1367, 0.4011, 0]], "relaxed_in": "r²SCAN+U (U = 2.4 eV on Ni)", "starting_structure": "a measured one from the Crystallography Open Database"}, "ground_state": {"method": "r²SCAN+U", "program": "dft", "energy_above_hull_meV_per_atom": 0, "magnetic_order": "antiferromagnetic"}, "notes_on_the_results": {"notes": ["No barrier is given for Ni by vacancies, since HSE06's saddle wasn't reached in 10 steps. The search ran in the learned potential PET-OMat, in a supercell of 56 atoms that repeats every 10.3 Å, with the crystal's lattice held. The vacancy is made by removing Ni²⁺, against a uniform background charge. The lattice is r²SCAN+U's, and HSE06's own could give another barrier. r²SCAN+U by the DFT code ran first, and put the saddle that seems to limit the path at 1.26 eV, with no correction for the cell's size. That isn't HSE06's value. Energies are counted from the vacancy's lowest form, and the potential's values, in the same supercell, are in brackets. Those values and all of the potential's other figures below come from structures that the potential relaxed and DFT didn't. The hop calculated in HSE06 is one of 2.97 Å along c, with its saddle at 0.58 eV (1.15). DFT's steps broke off before they had settled the saddle at 0.58 eV, so that energy is only the last step's, and is no result. The potential's own energies, on structures that it relaxed and DFT didn't, give 1.15 eV in this supercell. Taken as they stand, DFT's give a path along c at 0.58 eV. That figure comes from a run that broke down, so it is no result. The potential's own figures are also in doubt, since the top of a hop that may decide the barrier changes from 1.15 to 0.88 eV between supercells of 56 and 224 atoms. Within one search, any second potential only recalculates the energies, with no atom moved, and its figures aren't given here."]}, "run_times": {"this_calculation": ["PBEsol+U single point (28 atoms, 8 k-points, spin-polarised): 14 s on 4 vCPUs (Intel Xeon 6975P-C).", "HSE06 single point, 15 runs (spin-polarised): from 12 s (28 atoms, 4 k-points) to 3.9 min (55 atoms, 1 k-point, charged cell) on 16 vCPUs, summing to 31 min.", "r²SCAN+U single point, 7 runs (spin-polarised): from 18 s (28 atoms, 4 k-points) to 2.2 min (55 atoms, 1 k-point, charged cell) on 4 vCPUs (Intel Xeon), summing to 6.2 min.", "The learned potential PET-OMat, relaxations and nudged elastic bands for a vacancy's hops, then single points of the smaller cell in MACE-MPA-0 (55 atoms, at least 2 paths, minima and saddles relaxed again with 223 atoms): 6.8 min on 16 vCPUs (AMD EPYC).", "The learned potential PET-OMat, finite-difference Hessian to precondition DFT's steps, 2 runs (55 atoms): 28 to 30 s each on 4 vCPUs (Intel Xeon).", "Together these used 11 vCPU-hours."]}}